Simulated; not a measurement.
{"formula": "Cu5Au6Al", "space_group": "P2/m", "property": "plasma frequency and Fermi velocity", "method": {"name": "r²SCAN", "program": "The DFT code and BoltzTraP2 26.3.1", "known_error": "In our tests on 28 metals, its plasma frequencies missed the measured ones by 13% in the median and were mostly too high, most of all in the magnets Fe and FeSn, at 1.7 and 2.6 times the measured."}, "notes": ["BoltzTraP2 interpolated the bands from 2398 irreducible k-points. The sums over the Fermi surface are at 300 K, without spin–orbit coupling. The plasma frequency is Drude's, unscreened. All electrons are taken to have one mean free path λ, which isn't calculated. Correlations that make electrons heavier are left out."], "values": {"plasma_frequency_eV": 7.39, "rms_fermi_velocity_1e5_m_per_s": 10.5, "resistivity_times_mean_free_path_1e-16_ohm_m2": 9.79, "lowest_plasma_frequency_eV": 7.32, "highest_plasma_frequency_eV": 7.46, "resistivity_times_mean_free_path_along_best_axis_1e-16_ohm_m2": 9.59, "resistivity_times_mean_free_path_along_worst_axis_1e-16_ohm_m2": 9.92}, "structure": {"cell": {"a": 4.558, "b": 5.754, "c": 7.071, "beta": 107.7}, "sites": [["Cu", "1a", 0, 0, 0], ["Cu", "2m", 0.2632, 0, 0.6608], ["Cu", "2n", 0.2627, 0.5, 0.6592], ["Au", "2j", 0.5, 0.2496, 0], ["Au", "4o", 0.2248, 0.2498, 0.3293], ["Al", "1b", 0, 0.5, 0]], "relaxed_in": "r²SCAN", "starting_structure": "a calculated one from the Alexandria database"}, "ground_state": {"method": "r²SCAN", "program": "dft", "energy_above_hull_meV_per_atom": 0, "magnetic_order": "none"}, "notes_on_the_results": {"notes": ["The plasma frequency is 7.46 eV at 13° from c, 7.40 at 13° from the normal to the bc plane and 7.32 along b, with a root mean square of 7.39. On their own k-mesh, these sums have 0.28 states per eV and atom at the Fermi level.", "The resistivity times λ is 9.59 × 10⁻¹⁶ Ω m² at 18° from a, 9.88 along b and 9.92 at 18° from the normal to the ab plane, with a harmonic mean of 9.79."]}, "run_times": {"this_property": ["r²SCAN single point with band energies, 11 runs (12 atoms, 240 k-points): from 17 s (bands at 126 k-points) to 31 s (bands at 320 k-points) on 16 vCPUs (AMD EPYC), summing to 4.5 min.", "BoltzTraP2, band interpolation and Boltzmann transport, 4 runs (12 atoms): from 11 s (6 bands, 126 irreducible k-points) to 34 s (8 bands, 2,398 irreducible k-points) on 4 vCPUs (AMD EPYC), summing to 72 s.", "Together these used 76 vCPU-minutes."]}}